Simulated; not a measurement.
{"formula": "MgNi2Pt9", "space_group": "P4/mmm", "property": "Bader charges", "method": {"name": "r²SCAN, with Bader's analysis of the density", "program": "our DFT code", "known_error": "In our tests on over 100 crystals, our DFT code's and VASP's mean charges of an element differed by 0.01 e in the median, and by about 0.3 e at most, in perchlorates, where our DFT code's match a calculation with all the electrons."}, "notes": ["Sites are numbered by element in the order of the structure's list, and are given only where an element's atoms differ by 0.05 e or more.", "A Bader charge is not an oxidation state: in a salt it's usually smaller, and in an alloy it also counts how the atoms share the space.", "Our own script averages the atoms' charges, and gives any maximum of the density on a bond between two like atoms of a non-metal or metalloid to those atoms.", "Electrons between the atoms, as in an electride, count as an atom's unless the density has a maximum there.", "The values leave out spin–orbit coupling.", "The remaining notes are on the crystal's structure and ground state.", "r²SCAN can give a metal moments that are too large, or that the real one lacks, and can choose the wrong order."], "values": {"mean_charges_e": {"Mg": 1.66, "Ni": 0.55, "Pt": -0.31}, "charges_of_unlike_sites_e": {"Pt1": -0.57, "Pt2": -0.19, "Pt3": -0.19, "Pt4": -0.36}, "mean_basin_volumes_Å3": {"Mg": 4.8, "Ni": 9.9, "Pt": 16.7}}, "structure": {"cell": {"a": 3.871, "c": 11.658}, "sites": [["Mg", "1a", 0, 0, 0], ["Ni", "2g", 0, 0, 0.3381], ["Pt", "1c", 0.5, 0.5, 0], ["Pt", "2e", 0, 0.5, 0.5], ["Pt", "2h", 0.5, 0.5, 0.3349], ["Pt", "4i", 0, 0.5, 0.1717]], "relaxed_in": "r²SCAN", "starting_structure": "a calculated one from the Alexandria database"}, "ground_state": {"method": "r²SCAN", "program": "our DFT code", "energy_above_hull_meV_per_atom": 13, "magnetic_order": "antiferromagnetic"}, "run_times": {"this_property": ["Our DFT code, r²SCAN single point with Bader charges (24 atoms, 243 k-points, spin-polarised): 53 s on 16 vCPUs (AMD EPYC)."]}}